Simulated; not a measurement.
{"formula": "C12H14O4S", "space_group": "P2_1", "property": "electric field gradients and quadrupole couplings", "method": {"name": "r²SCAN+rVV10", "program": "dft", "known_error": "In our tests on 74 crystals, 83 quadrupole couplings of various elements lay typically 10% from the measured ones, and within 25% four times in five, though small ones can be far off."}, "notes": ["The gradients are for atoms at rest. Vzz is the tensor's principal value of largest size. A coupling is the size of eQVzz/h, for the isotope's tabulated quadrupole moment Q (Stone, IAEA, INDC(NDS)-0833, 2021). A site's number counts its element's sites in the structure's order.", "Our tests had no ²H. Where water or a CH₃, NH₃ or NH₄ group turns, a measured coupling is an average, and can be far smaller.", "The remaining notes are on the crystal's structure and ground state.", "In a crystal of molecules, the gap in r²SCAN+rVV10 was typically 35 to 45% narrower than by G₀W₀ in our tests."], "caution": "Some of these results are doubtful; see the notes after them.", "values": {"sites": {"C1": {"Vzz_1e21_V_per_m2": -3.44, "asymmetry": 0.98}, "C2": {"Vzz_1e21_V_per_m2": 2.99, "asymmetry": 0.12}, "C3": {"Vzz_1e21_V_per_m2": 4.99, "asymmetry": 0.19}, "C4": {"Vzz_1e21_V_per_m2": 3.12, "asymmetry": 0.22}, "C5": {"Vzz_1e21_V_per_m2": 0.8, "asymmetry": 0.26}, "C6": {"Vzz_1e21_V_per_m2": 3.4, "asymmetry": 0.01}, "C7": {"Vzz_1e21_V_per_m2": 1.57, "asymmetry": 0.12}, "C8": {"Vzz_1e21_V_per_m2": 1.79, "asymmetry": 0.48}, "C9": {"Vzz_1e21_V_per_m2": -2.3, "asymmetry": 0.23}, "C10": {"Vzz_1e21_V_per_m2": 2.86, "asymmetry": 0.65}, "C11": {"Vzz_1e21_V_per_m2": 3.06, "asymmetry": 0.1}, "C12": {"Vzz_1e21_V_per_m2": 2.98, "asymmetry": 0.17}, "H1": {"Vzz_1e21_V_per_m2": 2.89, "asymmetry": 0.04, "isotope": "2H", "quadrupole_coupling_size_MHz": 0.2, "highest_NQR_line_MHz": 0.152}, "H2": {"Vzz_1e21_V_per_m2": 2.84, "asymmetry": 0.03, "isotope": "2H", "quadrupole_coupling_size_MHz": 0.196, "highest_NQR_line_MHz": 0.148}, "H3": {"Vzz_1e21_V_per_m2": 2.89, "asymmetry": 0.08, "isotope": "2H", "quadrupole_coupling_size_MHz": 0.2, "highest_NQR_line_MHz": 0.154}, "H4": {"Vzz_1e21_V_per_m2": 2.6, "asymmetry": 0.06, "isotope": "2H", "quadrupole_coupling_size_MHz": 0.18, "highest_NQR_line_MHz": 0.137}, "H5": {"Vzz_1e21_V_per_m2": 2.76, "asymmetry": 0.06, "isotope": "2H", "quadrupole_coupling_size_MHz": 0.19, "highest_NQR_line_MHz": 0.146}, "H6": {"Vzz_1e21_V_per_m2": 2.81, "asymmetry": 0.03, "isotope": "2H", "quadrupole_coupling_size_MHz": 0.194, "highest_NQR_line_MHz": 0.147}, "H7": {"Vzz_1e21_V_per_m2": 2.88, "asymmetry": 0.04, "isotope": "2H", "quadrupole_coupling_size_MHz": 0.199, "highest_NQR_line_MHz": 0.151}, "H8": {"Vzz_1e21_V_per_m2": 2.8, "asymmetry": 0.04, "isotope": "2H", "quadrupole_coupling_size_MHz": 0.194, "highest_NQR_line_MHz": 0.147}, "H9": {"Vzz_1e21_V_per_m2": 2.81, "asymmetry": 0.04, "isotope": "2H", "quadrupole_coupling_size_MHz": 0.194, "highest_NQR_line_MHz": 0.147}, "H10": {"Vzz_1e21_V_per_m2": 2.74, "asymmetry": 0.05, "isotope": "2H", "quadrupole_coupling_size_MHz": 0.189, "highest_NQR_line_MHz": 0.144}, "H11": {"Vzz_1e21_V_per_m2": 2.88, "asymmetry": 0.06, "isotope": "2H", "quadrupole_coupling_size_MHz": 0.199, "highest_NQR_line_MHz": 0.152}, "H12": {"Vzz_1e21_V_per_m2": 2.54, "asymmetry": 0.05, "isotope": "2H", "quadrupole_coupling_size_MHz": 0.175, "highest_NQR_line_MHz": 0.134}, "H13": {"Vzz_1e21_V_per_m2": 3.31, "asymmetry": 0.15, "isotope": "2H", "quadrupole_coupling_size_MHz": 0.229, "highest_NQR_line_MHz": 0.18}, "H14": {"Vzz_1e21_V_per_m2": 2.86, "asymmetry": 0.04, "isotope": "2H", "quadrupole_coupling_size_MHz": 0.197, "highest_NQR_line_MHz": 0.15}, "O1": {"Vzz_1e21_V_per_m2": -14.5, "asymmetry": 0.03, "Vzz_axis": "at 90° to its shortest bond (to C)", "isotope": "17O", "quadrupole_coupling_size_MHz": 8.96, "highest_NQR_line_MHz": 2.69}, "O2": {"Vzz_1e21_V_per_m2": 13.9, "asymmetry": 0.48, "Vzz_axis": "at 35° to its shortest bond (to C)", "isotope": "17O", "quadrupole_coupling_size_MHz": 8.58, "highest_NQR_line_MHz": 2.47}, "O3": {"Vzz_1e21_V_per_m2": 16.3, "asymmetry": 0.99, "isotope": "17O", "quadrupole_coupling_size_MHz": 10.1, "highest_NQR_line_MHz": 2.68}, "O4": {"Vzz_1e21_V_per_m2": 16.7, "asymmetry": 0.25, "Vzz_axis": "towards a neighbouring S", "isotope": "17O", "quadrupole_coupling_size_MHz": 10.3, "highest_NQR_line_MHz": 3.06}, "S": {"Vzz_1e21_V_per_m2": -19.0, "asymmetry": 0.25, "isotope": "33S", "quadrupole_coupling_size_MHz": 31.9, "highest_NQR_line_MHz": 16.1}}}, "structure": {"cell": {"a": 9.568, "b": 5.462, "c": 10.995, "beta": 92.12}, "sites": [["C", "2a", 0.1184, 0, 0.3747], ["C", "2a", 0.1393, 0.2074, 0.9596], ["C", "2a", 0.1818, 0.0632, 0.5768], ["C", "2a", 0.192, 0.0896, 0.0634], ["C", "2a", 0.1915, 0.8966, 0.6853], ["C", "2a", 0.2021, 0.4205, 0.9187], ["C", "2a", 0.221, 0.4207, 0.3608], ["C", "2a", 0.2525, 0.1501, 0.3775], ["C", "2a", 0.3051, 0.1928, 0.128], ["C", "2a", 0.3153, 0.089, 0.5045], ["C", "2a", 0.3179, 0.5173, 0.982], ["C", "2a", 0.3696, 0.4047, 0.0879], ["H", "2a", 0.0499, 0.1308, 0.9095], ["H", "2a", 0.0907, 0.8872, 0.7281], ["H", "2a", 0.1446, 0.9226, 0.0948], ["H", "2a", 0.1417, 0.2429, 0.6017], ["H", "2a", 0.167, 0.4915, 0.4391], ["H", "2a", 0.155, 0.4531, 0.2795], ["H", "2a", 0.1604, 0.5085, 0.837], ["H", "2a", 0.2229, 0.7129, 0.6589], ["H", "2a", 0.2687, 0.9669, 0.752], ["H", "2a", 0.3184, 0.5226, 0.3539], ["H", "2a", 0.368, 0.6812, 0.9491], ["H", "2a", 0.3823, 0.236, 0.5414], ["H", "2a", 0.4263, 0.8131, 0.5748], ["H", "2a", 0.4588, 0.4786, 0.1393], ["O", "2a", 0.0503, 0.927, 0.2875], ["O", "2a", 0.0799, 0.958, 0.4886], ["O", "2a", 0.3872, 0.8656, 0.4951], ["O", "2a", 0.4905, 0.6795, 0.7073], ["S", "2a", 0.3771, 0.0417, 0.2611]], "relaxed_in": "r²SCAN+rVV10", "starting_structure": "a measured one from the Crystallography Open Database"}, "ground_state": {"method": "r²SCAN+rVV10", "program": "dft", "energy_above_hull_meV_per_atom": 202, "magnetic_order": "none"}, "notes_on_the_results": {"notes": ["By Löwdin's projections, O1's p orbital along the axis of Vzz holds 1.81 electrons, and the two across it 1.48 each on average; O3's p orbital along the axis of Vzz holds 1.32 electrons, and the two across it 1.80 each on average; O4's p orbital along the axis of Vzz holds 1.36 electrons, and the two across it 1.81 each on average. These counts move charge from anions to cations, so they compare only between sites with like neighbours, and to about 0.03 electron. In our tests such counts followed large changes of a gradient, but not always those of about 10%.", "Where the asymmetry is near 1, Vzz's sign and axis say little.", "The remaining notes are on the crystal's structure and ground state.", "Its volume ends 6% smaller than in the measured structure from which it began. The calculation leaves out thermal and zero-point expansion."]}, "run_times": {"this_property": ["r²SCAN+rVV10 single point with electric field gradients (62 atoms, 72 k-points): 27 s on 16 vCPUs (AMD EPYC).", "r²SCAN+rVV10 single point (62 atoms, 72 k-points): 43 s on 16 vCPUs (AMD EPYC).", "Together these used 19 vCPU-minutes."]}}